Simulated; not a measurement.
{"material": "amorphous Ge₄₆As₁₇Te₂₄Se₁₃", "nominal_atomic_percent": {"As": 17.0, "Ge": 46.0, "Se": 13.0, "Te": 24.0}, "how_its_cells_were_made": "A learned potential (a NEP) cooled 6 melts of about 100 atoms (starting temperature 1200 K) at 0.7 K/ps, under 0.3 GPa, and another, PET-MAD, annealed them. VASP, in r²SCAN+rVV10 without spin, then relaxed each glass's atoms and volume at 0 K. The melts were cooled under a load, which was chosen to bring six trial glasses near their measured densities. So fast a quench leaves more disorder than a real glass has, and the composition may really crystallise or unmix.", "cell": "Number 6 of 6. One cell's values scatter about the glass's.", "atoms_in_the_cell": {"As": 18, "Ge": 47, "Se": 13, "Te": 24}, "structure": {"method": "A learned potential's quench, last relaxed in r²SCAN+rVV10 by our DFT code.", "cubic_cell_side_angstrom": 14.171, "positions_angstrom": {"As": [[11.8, 2.47, 4.25], [13.56, 10.17, 6.83], [13.42, 0.93, 1.13], [11.31, 2.04, 1.87], [2.8, 9.45, 9.03], [12.89, 13.09, 13.96], [5.76, 6.69, 9.83], [9.71, 12.19, 11.5], [12.51, 11.32, 3.7], [10.14, 14.1, 2.1], [5.45, 10.07, 0.36], [10.83, 12.61, 4.97], [14.17, 13.21, 4.02], [4.42, 8.62, 2.08], [9.48, 2.52, 5.05], [13.75, 7.86, 10.26], [8.18, 12.3, 13.57], [6.68, 7.57, 11.91]], "Ge": [[6.3, 3.59, 4.54], [7.59, 12.65, 4.43], [8.93, 8.63, 8.47], [3.9, 10.73, 10.9], [4.48, 4.61, 3.09], [7.67, 11.85, 6.72], [3.28, 1.32, 0.31], [5.96, 9.73, 3.68], [8.54, 0.67, 3.75], [6.41, 5.79, 13.68], [11.79, 11.51, 1.33], [11.41, 7.32, 0.14], [8.28, 10.61, 3.18], [4.72, 8.94, 12.47], [10.49, 4.36, 8.03], [5.55, 10.87, 7.52], [13.53, 6.37, 8.31], [0.31, 10.0, 9.15], [9.06, 0.4, 14.15], [12.4, 0.28, 5.2], [3.27, 4.27, 6.76], [5.15, 4.33, 10.24], [3.76, 11.91, 0.02], [13.48, 2.26, 13.23], [13.41, 8.35, 2.73], [2.07, 7.52, 10.47], [0.94, 11.77, 5.75], [2.03, 4.56, 12.7], [7.92, 13.47, 10.3], [10.93, 13.96, 12.73], [6.2, 2.48, 8.73], [7.34, 2.22, 13.5], [5.47, 12.87, 10.79], [11.25, 7.66, 11.48], [1.86, 1.46, 4.51], [4.39, 13.35, 6.93], [9.41, 10.88, 0.98], [9.42, 10.1, 6.6], [0.47, 1.91, 8.61], [13.31, 4.95, 1.92], [1.06, 5.44, 3.94], [0.2, 8.17, 5.34], [11.43, 11.4, 7.09], [11.46, 12.86, 9.12], [8.91, 3.9, 2.59], [5.63, 6.44, 1.79], [8.03, 6.39, 8.95]], "Se": [[10.79, 9.31, 9.79], [8.35, 13.8, 7.95], [12.05, 1.49, 11.46], [11.54, 6.59, 2.59], [1.98, 13.09, 7.42], [8.44, 4.5, 13.94], [8.05, 4.86, 7.21], [3.43, 5.98, 4.79], [9.82, 9.23, 4.42], [2.67, 7.69, 12.79], [1.01, 6.78, 1.81], [2.25, 11.61, 12.37], [1.4, 6.95, 7.2]], "Te": [[7.57, 6.16, 3.53], [2.53, 4.85, 9.96], [5.94, 8.65, 6.06], [5.26, 13.91, 13.26], [5.06, 12.23, 3.72], [13.29, 4.13, 9.62], [9.06, 8.59, 14.0], [6.76, 2.05, 2.34], [8.08, 1.94, 10.66], [4.3, 1.88, 5.65], [7.06, 10.1, 9.66], [2.17, 3.3, 2.43], [1.71, 1.79, 12.24], [13.1, 9.48, 0.14], [12.86, 4.8, 13.4], [4.24, 0.54, 9.39], [2.21, 13.29, 1.56], [4.76, 3.9, 12.88], [13.76, 12.15, 10.34], [11.48, 6.57, 6.77], [0.74, 3.29, 6.26], [2.15, 9.87, 4.47], [9.85, 5.45, 10.61], [12.2, 0.97, 7.72]]}}, "density": {"method": "The volume that VASP's r²SCAN+rVV10 gave after the learned potential's quench.", "known_error": "It was about 4% under the measured density in 32 chalcogenide glasses and films.", "g_per_cm3": 5.17}, "thermal_conductivity": {"method": "Calculated by the harmonic theory of Allen and Feldman, in r²SCAN+rVV10 without spin, by our plane-wave PAW DFT code. That relaxed the cell's atoms again at its volume, to 0.003 eV/Å, and found its force constants by perturbation theory, at 300 eV and Γ. They were interpolated to 4×4×4 wavevectors, with the long-ranged forces of the Born charges. A mode's diffusivity sums its couplings to the others by the heat flux, and we gave that sum's delta function a Gaussian's standard deviation of 0.4 meV, which is four spacings of the lower half of the modes. The modes have Bose–Einstein statistics, and the structure is frozen at every temperature. Anharmonicity, the long free paths of sound waves, any electrons' heat and a film's interfaces are left out.", "known_error": "It usually reads low, and it failed its check on changes. For about 35 chalcogenide glasses and films at room temperature, it gave a median of about 0.75 of the measured value, and 0.6 to 1.15 for eight in ten. Most bulk selenides read about 0.7, as did Ge₂Sb₂Te₅, the best-measured film, while one laboratory's films and two Te-rich glasses mostly read high. It followed the changes among bulk Ge–Ga–Se glasses, but among like tellurides it did worse than assuming none. Other temperatures are unchecked, and many such glasses soften or crystallise below 600 K.", "at_300_k_w_per_m_k": 0.167, "along_x_y_and_z_at_300_k_w_per_m_k": [0.165, 0.173, 0.162], "by_temperature_w_per_m_k": {"100 K": 0.15, "150 K": 0.16, "200 K": 0.164, "250 K": 0.166, "300 K": 0.167, "400 K": 0.168, "500 K": 0.169, "600 K": 0.169}}, "dielectric_response": {"method": "Perturbation theory in r²SCAN+rVV10 by our DFT code, on one shifted k-point, with the ions' part from the harmonic modes at Γ. One soft mode can dominate that part in a cell.", "known_error": "These weren't checked against measurements, and defect levels in a quenched cell's gap can inflate them. In 99 chalcogenide cells the electronic constant was a median 6% above that of a method in VASP, and the static one 9%. In this cell, the program warned that the k-points may be too few for this response.", "electronic_dielectric_constant": 15.8, "static_dielectric_constant": 24.0, "mean_born_charges_e": {"As": -0.61, "Ge": 1.81, "Se": -2.34, "Te": -1.81}}, "run_times": ["r²SCAN+rVV10 relaxation, perturbation theory with a field and Allen–Feldman sums in our DFT code (102 atoms): 1,090 s on 16 vCPUs (AMD EPYC)."]}